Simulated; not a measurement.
{"formula": "Ca2Pt3Ge", "space_group": "R-3m", "property": "relaxed structure and formation energy", "method": {"name": "r²SCAN", "program": "our DFT code", "known_error": "On alloys and other crystals with few anions or none in our tests, it missed measured formation enthalpies by 0.05 eV per atom and volumes by 1.5% on average. Its competing phases and elements may have used one too. Put on one zero, their energies agreed within 0.13 meV per atom in nine of ten, but about one magnetic run in fifty ended in another state."}, "notes": ["A learned potential took the relaxation's first steps, and DFT finished it. No distortion of lower symmetry was looked for, except any that an order of spins or orbitals brings, so the crystal may be unstable against one.", "The values with spin–orbit coupling rest on a further run, with no atom moved. All the others leave it out. In our tests on six compounds, our DFT code and VASP differed by 0.01 eV per atom on average in the coupling's effect on the formation energy.", "The hull is built from a list of measured and predicted phases of these elements, in the same method. Most of those were relaxed by a learned potential and then loosely by DFT, which in a few left the potential's cell as it was.", "In our tests the cohesive energies of 22 transition metals missed by 0.4 eV per atom on average, and a compound carries its elements' errors in proportion.", "The states at the Fermi level are averaged over about 0.1 eV.", "The formation energy is relative to fcc Ca, fcc Pt and diamond Ge.", "Our list of phases has no other structure of this formula, so none was compared."], "structure": {"cell": {"a": 5.578, "c": 12.335}, "sites": [["Ca", "6c", 0, 0, 0.3746], ["Pt", "9d", 0.5, 0, 0.5], ["Ge", "3a", 0, 0, 0]], "relaxed_in": "r²SCAN", "before_relaxation": {"source": "a calculated one from the Alexandria database", "space_group": "R-3m", "cell": {"a": 5.607, "c": 12.526}, "sites": [["Ca", "6c", 0, 0, 0.3748], ["Pt", "9d", 0.5, 0, 0.5], ["Ge", "3a", 0, 0, 0]]}}, "values": {"formation_energy_eV_per_atom": -1.001, "energy_above_hull_meV_per_atom": 5, "cohesive_energy_eV_per_atom": 5.18, "band_gap_eV": 0.0, "states_at_fermi_level_per_eV_per_atom": 0.45, "unenhanced_sommerfeld_coefficient_mJ_per_K2_per_mol_of_atoms": 1.06, "density_g_per_cm3": 11.06, "volume_Å3_per_atom": 18.47, "magnetic_order": "none", "formation_energy_with_spin_orbit_eV_per_atom": -0.975, "band_gap_with_spin_orbit_eV": 0.0, "states_at_fermi_level_with_spin_orbit_per_eV_per_atom": 0.47, "dimensions_of_bonding": 3, "is_polar": false, "nearest_neighbours_Å": {"Pt–Ge": 2.61, "Ca–Pt": 3.03}, "neighbours": {"Ca": "9 Pt (3 at 3.03 and 6 at 3.19 Å), 4 Ca (1 at 3.09 and 3 at 3.38 Å) and 3 Ge at 3.26 Å", "Pt": "2 Ge at 2.61 Å, 4 Pt at 2.79 Å and 6 Ca (2 at 3.03 and 4 at 3.19 Å)", "Ge": "6 Pt at 2.61 Å and 6 Ca at 3.26 Å [icosahedron]"}, "lowest_mixture_of_other_formulas": [{"formula": "Ca4Pt4Ge3", "space_group": "C2/c", "share_of_atoms": 0.436, "formation_energy_eV_per_atom": -1.022, "structure_is_by_analogy": true}, {"formula": "CaPt2", "space_group": "Fd-3m", "share_of_atoms": 0.429, "formation_energy_eV_per_atom": -1.024, "structure_is_from": "the Materials Project"}, {"formula": "Ca4Pt7Ge6", "space_group": "Im-3m", "share_of_atoms": 0.135, "formation_energy_eV_per_atom": -0.893, "structure_is_by_analogy": true}], "energy_above_that_mixture_meV_per_atom": 5}, "notes_on_the_results": {"notes": ["The relaxed crystal is itself among the listed phases, one built by analogy with a form of Ca₂Pd₃Ge.", "No lower state came from starting with parallel spins."]}, "run_times": {"relaxation_and_ground_state": ["The learned potential PET-MAD, first guess at the structure, which DFT may not use (6 atoms): 13 s on 4 vCPUs (AMD EPYC).", "Our DFT code, r²SCAN single point, 5 runs (6 atoms): from 8 s (7×7×7 k-mesh, light settings) to 17 s (900 k-points) on 4 vCPUs (AMD EPYC), summing to 59 s.", "Our DFT code, r²SCAN relaxation (6 atoms, 7×7×7 k-mesh, 5 steps): 15 s on 4 vCPUs (AMD EPYC).", "Our DFT code, r²SCAN single point with band energies (6 atoms, 500 k-points, bands at 247 k-points): 21 s on 4 vCPUs (AMD EPYC).", "Our DFT code, r²SCAN single point with density of states (6 atoms, 243 k-points, 1,944-point k-mesh for the density of states): 16 s on 4 vCPUs (AMD EPYC).", "Our DFT code, r²SCAN+SOC single point with density of states (6 atoms, 243 k-points, 1,944-point k-mesh for the density of states): 22 s on 16 vCPUs (AMD EPYC).", "Together these used 14 vCPU-minutes."]}}